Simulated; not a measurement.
{"formula": "CuZr4S8", "space_group": "F-43m", "property": "plasma frequency and Fermi velocity", "method": {"name": "r²SCAN", "program": "The DFT code and BoltzTraP2 26.3.1", "known_error": "In our tests on 28 metals, its plasma frequencies missed the measured ones by 13% in the median and were mostly too high, most of all in the magnets Fe and FeSn, at 1.7 and 2.6 times the measured."}, "notes": ["BoltzTraP2 interpolated the bands from 35 irreducible k-points. The sums over the Fermi surface are at 300 K, without spin–orbit coupling. The plasma frequency is Drude's, unscreened. All electrons are taken to have one mean free path λ, which isn't calculated. Correlations that make electrons heavier are left out."], "structure": {"cell": {"a": 10.42}, "sites": [["Cu", "4a", 0, 0, 0], ["Zr", "16e", 0.3772, 0.3772, 0.3772], ["S", "16e", 0.1273, 0.1273, 0.1273], ["S", "16e", 0.6221, 0.6221, 0.6221]], "relaxed_in": "r²SCAN", "starting_structure": "a calculated one from the Materials Project"}, "values": {"plasma_frequency_eV": 2.39, "rms_fermi_velocity_1e5_m_per_s": 4.15, "resistivity_times_mean_free_path_1e-16_ohm_m2": 36.4}, "ground_state": {"method": "r²SCAN", "program": "dft", "energy_above_hull_meV_per_atom": 0, "magnetic_order": "none"}, "notes_on_the_results": {"notes": ["On their own k-mesh, these sums have 0.28 states per eV and atom at the Fermi level.", "The remaining notes are on the crystal's structure and ground state.", "The ground state's Fermi level lies about 0.6 eV above a gap of about 0.5 eV, with 1 electron between them for every 13 atoms."]}, "run_times": {"this_property": ["r²SCAN single point with band energies, 2 runs (13 atoms, 6×6×6 k-mesh): 19 s (bands at 20 k-points) and 22 s (bands at 35 k-points) on 4 vCPUs (AMD EPYC).", "r²SCAN single point with band energies (13 atoms, 6×6×6 k-mesh, bands at 320 k-points): 37 s on 16 vCPUs (AMD EPYC).", "BoltzTraP2, band interpolation and Boltzmann transport, 2 runs (13 atoms, 3 bands): 4 s (20 irreducible k-points) and 4 s (35 irreducible k-points) on 4 vCPUs (AMD EPYC).", "Together these used 13 vCPU-minutes."]}}